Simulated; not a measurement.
{"formula": "Cs2LiMn(CN)6", "space_group": "Fm-3m", "property": "refractive index and optical absorption", "method": {"name": "r²SCAN by independent particles, moved to HSE06's gap, without excitons, local fields, phonons or spin–orbit coupling", "program": "dft", "known_error": "We have no test on magnets, and in our tests on 54 other crystals with direct gaps over 1.2 eV, it missed the refractive index measured below the gap by 3% on average."}, "notes": ["The onsets share the error of HSE06's gap. In our tests on 44 magnetic insulators of 3d metals, HSE06 missed the measured gap, mostly an edge of absorption, by 0.7 eV on average, and was usually too wide.", "The remaining notes are on the crystal's structure and ground state.", "r²SCAN can choose the wrong magnetic order, or give one to a crystal that really has none."], "caution": "Some of these results are doubtful; see the notes after them.", "values": {"refractive_index_at_long_wavelengths": 1.66, "electronic_permittivity": 2.75, "refractive_index_at_589_nm": 1.68, "abbe_number": null, "onset_of_direct_absorption_at_1_per_μm_eV": 4.77, "onset_above_band_gap_eV": 2.24, "onset_of_direct_absorption_at_10_per_μm_eV": 4.81, "direct_absorption_at_589_nm_per_μm": 0, "efficiency_of_an_ideal_solar_cell_0.5_μm_thick_by_direct_absorption_percent": 0.0}, "structure": {"cell": {"a": 10.624}, "sites": [["Cs", "8c", 0.25, 0.25, 0.25], ["Li", "4a", 0, 0, 0], ["Mn", "4b", 0.5, 0.5, 0.5], ["C", "24e", 0.3154, 0, 0], ["N", "24e", 0.2058, 0, 0]], "relaxed_in": "r²SCAN", "starting_structure": "a measured one from the Crystallography Open Database"}, "ground_state": {"method": "r²SCAN", "program": "dft", "energy_above_hull_meV_per_atom": 164, "magnetic_order": "antiferromagnetic"}, "notes_on_the_results": {"notes": ["Every transition is moved up by 1.92 eV, which makes the least direct gap 2.55 eV, as in HSE06. That is also its band gap, to within 0.02 eV.", "The transition across r²SCAN's least direct gap is forbidden or nearly so: its Kane energy 2|p|²/m is under 0.01 eV. No transition at that point up to 3.0 eV higher has a mean Kane energy of 1 eV.", "Direct absorption that is under 1 per μm, but can still matter in a thick piece, begins at the least direct gap of 2.55 eV.", "Up to 10 eV, the mean ε₂, smoothed, has 5 peaks, of which the lowest in energy and the most prominent are 0.83 at 5.3 eV, 1.6 at 6.3 eV, 2.6 at 8.0 eV and 3.0 at 9.0 eV.", "The mean index rises by 0.0181 from 656 to 486 nm, for an Abbe number of 37.8, which doesn't count, since the crystal absorbs at or near those wavelengths.", "Sunlight (AM1.5G) offers 5.8 mA/cm² above the band gap of 2.53 eV, of which a film 500 nm thick on a mirror, with no reflection at its front, absorbs 0.0. With only the radiative loss of a perfect absorber with that gap, a film's efficiency would be 0.0%. That is as uncertain as the absorption near the edge.", "The shift exceeds the gap that it corrects, so the strength of the absorption near the edge is uncertain. Where that absorption is strong, the index is uncertain too, even at long wavelengths. In a magnet one shift for all transitions is crude, and those within an ion's own shell, which colour many such crystals, are missing. Its magnetic order, with its orbitals, has less symmetry than the given structure, and so adds to any difference between polarisations. Domains, or warmth, would average that part out.", "The order of its spins splits polarisations that the given structure makes alike, so the spread of the onsets is unsure, and the birefringence may owe something to that order.", "The remaining notes are on the crystal's structure and ground state.", "In its magnetic order, a distortion strains the crystal by up to 0.2% and shifts atoms by up to 0.02 Å, which is averaged out in the structure that is given.", "Without a U, the gap in r²SCAN of a compound with moments on an open d shell can be several times too narrow."]}, "run_times": {"this_property": ["HSE06 single point with band energies (32 atoms, 18 k-points, bands at 5 k-points, spin-polarised): 78 s on 16 vCPUs (AMD EPYC).", "r²SCAN single point with independent-particle optics, 2 runs (32 atoms, 64 k-points, spin-polarised): 32 s (1 k-point for the optics, 54 empty bands) and 12 min (127 empty bands) on 16 vCPUs (AMD EPYC).", "Together these used 3.6 vCPU-hours."]}}